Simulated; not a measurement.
{"material": "amorphous SiO₂/largely crystalline HfO₂ with an oxide layer of 75% In and 25% Ge", "family": "dipole layers between amorphous silica and largely crystalline hafnia", "design": {"dopant": "Ge", "codopant": "In", "share": 75}, "added_cations_1e14_per_cm2": {"Ge": 1.81, "In": 5.44}, "method": "Learned potentials made this structure. NEP89 quenched the two films, and PET-MAD relaxed them, and then, with every mass set to 25 u, melted the middle of the stack at 5000 K, held it at 3200 K for 4.5 ps, cooled it to 1400 K in 9 ps and then to 100 K, and relaxed it. r²SCAN at 500 eV (PAW, Γ point, dipole correction) then relaxed it for up to 12 steps, towards 0.12 eV/Å. Atoms tagged 0 stayed where the potentials put them, and those tagged 2 moved as one body. The undoped stacks' and crystalline oxides' values were calculated beforehand in the DFT code, with the same PAW files. A threshold shift is the vacuum step of a blank, which is the same stack with a layer of HfO₂, less this stack's.", "check_against_measurements": "This method missed its check: for six elements, differences between mean shifts were 0.32 V off, where 0.25 was allowed and predicting no change gives 0.44. That supports a large change's direction, and not its size. The other quantities are unchecked. No measured shift was compared for Ge. No measured shift was compared for In.", "limits": "There is no silicon channel, gate metal or fixed charge, and the layer was put at the interface by hand. The potentials have no explicit long-range electrostatics. PET-MAD's energies favour large dipoles more than r²SCAN's do, so it probably exaggerates differences between layers. The slab's free faces can set its gap. The melt's height is fixed by an assumed volume for each oxide, which the added thickness mostly repeats.", "note": "This is one small glass. Its step scatters from glass to glass by 0.6 to 1.2 V, depending on the layer, so only the mean of many is a prediction. A state's shares are as the DFT code divides it among the atoms, and another division would give other shares.", "zero_of_the_shifts": "The blank only adds HfO₂ to HfO₂, which should shift nothing, yet its vacuum step lies 0.26 ± 0.05 V from that of the stack with no layer, for an unknown cause. So the zero of these shifts is unsure by about that much, and those from the blank were mostly more negative than the measured ones. This layer's mean shift is negative from the blank and positive from the stack with no layer, so the calculation doesn't show which way it moves a threshold.", "threshold_shift_of_all_cells_V": {"mean": -0.143, "standard_error": 0.076, "cells": 127, "mean_from_the_stack_with_no_layer": 0.118}, "r2SCAN": {"vacuum_step_hafnia_less_silica_eV": -1.167, "slab_gap_eV": 3.431, "highest_filled_state_shares": {"O": 0.93, "Si": 0.0, "Hf": 0.04, "In": 0.03, "Ge": 0.0}, "lowest_empty_state_shares": {"O": 0.59, "Si": 0.03, "Hf": 0.05, "In": 0.3, "Ge": 0.04}, "threshold_shift_V": -0.455, "largest_force_left_eV_per_angstrom": 0.311, "dopants": {"Ge": {"effective_coordination_number": 3.98, "oxygen_bond_angstrom": 1.759, "share_of_its_oxygens_on_Si": 0.38, "share_of_its_oxygens_on_Hf": 0.38}, "In": {"effective_coordination_number": 4.35, "oxygen_bond_angstrom": 2.08, "share_of_its_oxygens_on_Si": 0.14, "share_of_its_oxygens_on_Hf": 0.77}}, "Si_O_Si_bridges": 45, "oxygens_on_one_Si": 6, "O_O_bonds": 0}, "structure_from_the_learned_potentials": {"cell_angstrom": [10.5, 10.5, 29.0], "elements": "O Si O Si O O O Si Si Si Si O O O O O O O Si O O O O O O O O Si Si O O O Si Si Si Si O O O O O Si O Si Si O O Si O O O Si Si Si O O Si O O O O O O O O O O Si Si O O Si O O O O Hf O Hf O Hf O O O O O O O Hf O O O O Hf O Hf Hf Hf Hf Hf O O O O O O O O Hf Hf O O O O O O O O Hf Hf O O Hf O Hf O O Hf O Hf O Hf O O Hf O Hf O Hf Hf O Hf O O O In Ge O O In O In Ge In O In In O O O O O O O O", "tags": "111000110111011110001100110111010010110011110001111000000001000001000001122112111111121221121221221122221211112111222112122222222112112122121122111111111111111111111", "positions_angstrom": [[7.309, 4.144, 12.103], [1.813, 2.488, 11.875], [6.759, 2.425, 10.133], [8.991, 2.382, 6.383], [5.299, 9.043, 7.282], [9.316, 6.219, 5.297], [2.576, 9.501, 12.754], [9.186, 9.95, 10.913], [4.609, 7.704, 7.865], [3.983, 4.066, 13.202], [6.397, 2.846, 11.691], [1.23, 7.3, 13.384], [9.418, 9.768, 7.645], [10.329, 9.805, 12.122], [7.185, 5.561, 9.95], [5.59, 6.336, 11.698], [4.162, 5.238, 9.71], [3.86, 3.095, 8.171], [1.38, 1.75, 6.742], [6.755, 5.609, 5.29], [2.68, 3.109, 13.07], [4.768, 7.735, 9.468], [10.026, 8.776, 5.296], [5.055, 3.831, 6.031], [4.914, 3.489, 11.984], [8.837, 0.763, 9.961], [8.08, 2.36, 7.737], [4.426, 6.603, 10.571], [0.481, 4.641, 10.433], [3.201, 5.494, 13.066], [10.437, 7.407, 7.495], [6.679, 6.02, 16.141], [5.292, 5.45, 5.963], [2.692, 6.386, 6.314], [2.613, 0.868, 9.47], [8.342, 5.941, 8.923], [8.207, 6.572, 12.354], [9.708, 5.246, 9.635], [0.071, 2.704, 6.656], [8.96, 0.892, 5.679], [1.766, 4.321, 9.529], [1.434, 10.168, 11.917], [0.465, 3.257, 11.327], [2.084, 6.409, 12.327], [9.948, 10.167, 6.147], [8.339, 5.241, 7.482], [8.464, 3.611, 5.464], [7.607, 1.477, 9.086], [7.844, 9.656, 11.742], [9.944, 8.83, 9.987], [5.873, 9.352, 13.611], [4.161, 2.634, 6.649], [5.199, 0.071, 7.797], [8.218, 5.172, 5.863], [0.951, 0.298, 6.144], [2.693, 2.35, 5.977], [10.4, 7.28, 5.864], [2.547, 5.174, 7.407], [3.906, 0.121, 8.776], [0.817, 5.748, 11.567], [8.208, 7.57, 8.764], [5.4, 6.366, 7.33], [3.919, 6.022, 5.28], [6.625, 0.3, 8.505], [1.715, 1.569, 8.306], [2.804, 1.999, 10.654], [4.995, 1.237, 6.671], [9.597, 8.398, 8.495], [3.162, 4.442, 8.735], [3.12, 7.67, 7.208], [1.366, 6.71, 5.463], [7.109, 5.68, 11.576], [0.237, 6.052, 19.997], [1.813, 9.745, 23.716], [1.814, 6.248, 23.72], [5.229, 1.159, 17.998], [4.664, 4.503, 19.453], [1.811, 2.745, 23.716], [8.671, 9.456, 16.615], [8.173, 6.362, 19.778], [3.998, 1.192, 19.622], [5.352, 6.389, 20.053], [6.616, 9.406, 16.298], [4.542, 4.892, 17.359], [3.005, 5.716, 19.319], [4.218, 4.498, 21.706], [0.557, 2.715, 15.016], [9.468, 4.503, 21.705], [2.964, 7.996, 23.292], [8.382, 0.753, 17.838], [10.325, 9.714, 20.107], [9.471, 7.995, 21.707], [4.802, 7.813, 17.913], [2.96, 0.996, 23.289], [6.739, 0.998, 21.903], [9.62, 7.009, 13.724], [0.378, 9.746, 22.187], [5.629, 6.247, 22.191], [3.899, 8.222, 19.656], [6.915, 2.258, 18.198], [9.465, 1.002, 21.704], [1.493, 4.498, 21.902], [9.504, 9.75, 23.655], [9.502, 2.75, 23.656], [6.696, 3.116, 16.406], [9.506, 6.247, 23.662], [8.32, 0.327, 14.422], [10.219, 8.513, 17.708], [1.458, 9.579, 17.35], [8.787, 4.468, 19.701], [6.743, 4.499, 21.9], [1.717, 7.673, 16.08], [0.306, 2.89, 20.082], [5.145, 9.78, 20.132], [4.214, 0.997, 21.706], [7.065, 6.247, 23.719], [4.255, 9.748, 23.664], [3.109, 10.121, 18.754], [3.006, 6.603, 17.114], [8.21, 0.998, 23.288], [6.808, 4.418, 18.747], [4.255, 6.245, 23.66], [8.214, 7.996, 23.29], [1.498, 7.997, 21.9], [2.961, 4.495, 23.29], [7.062, 2.749, 23.717], [6.745, 7.996, 21.902], [5.625, 2.748, 22.19], [7.064, 9.746, 23.717], [9.841, 1.099, 19.394], [5.51, 2.64, 20.033], [5.626, 9.746, 22.191], [8.258, 2.497, 19.698], [9.693, 5.467, 14.727], [0.375, 2.748, 22.187], [9.912, 4.32, 18.084], [8.212, 4.498, 23.29], [1.489, 0.997, 21.9], [1.416, 4.461, 19.121], [0.377, 6.248, 22.19], [2.228, 7.918, 18.514], [9.566, 7.856, 19.488], [4.22, 8.003, 21.709], [4.252, 2.747, 23.659], [3.037, 7.137, 11.231], [10.27, 1.033, 14.44], [5.721, 4.515, 16.065], [0.746, 0.829, 18.1], [1.185, 1.169, 12.594], [6.674, 6.705, 18.297], [0.049, 10.008, 15.764], [4.795, 9.87, 17.005], [7.125, 10.455, 13.179], [6.275, 7.806, 14.958], [4.835, 4.151, 14.574], [2.776, 8.542, 14.512], [0.057, 4.283, 16.094], [3.036, 3.045, 19.344], [8.515, 8.055, 14.989], [1.771, 10.25, 10.322], [4.244, 7.31, 15.347], [1.745, 4.965, 17.168], [3.022, 10.044, 16.013], [6.588, 1.546, 12.622], [7.928, 8.378, 18.318]]}, "structure_after_r2SCAN": {"cell_angstrom": [10.5, 10.5, 29.0], "elements": "O Si O Si O O O Si Si Si Si O O O O O O O Si O O O O O O O O Si Si O O O Si Si Si Si O O O O O Si O Si Si O O Si O O O Si Si Si O O Si O O O O O O O O O O Si Si O O Si O O O O Hf O Hf O Hf O O O O O O O Hf O O O O Hf O Hf Hf Hf Hf Hf O O O O O O O O Hf Hf O O O O O O O O Hf Hf O O Hf O Hf O O Hf O Hf O Hf O O Hf O Hf O Hf Hf O Hf O O O In Ge O O In O In Ge In O In In O O O O O O O O", "tags": "111000110111011110001100110111010010110011110001111000000001000001000001122112111111121221121221221122221211112111222112122222222112112122121122111111111111111111111", "positions_angstrom": [[7.268, 4.108, 12.08], [1.747, 2.553, 11.861], [6.752, 2.46, 10.059], [8.991, 2.382, 6.383], [5.299, 9.043, 7.282], [9.316, 6.219, 5.297], [2.467, 9.793, 12.723], [9.092, 9.932, 10.891], [4.609, 7.704, 7.865], [3.902, 3.999, 13.0], [6.339, 2.843, 11.6], [1.209, 7.337, 13.105], [9.418, 9.768, 7.645], [10.222, 9.778, 12.12], [7.144, 5.509, 9.884], [5.663, 6.33, 11.711], [4.013, 5.338, 9.771], [3.86, 3.095, 8.171], [1.38, 1.75, 6.742], [6.755, 5.609, 5.29], [2.72, 2.901, 13.09], [4.861, 7.746, 9.452], [10.026, 8.776, 5.296], [5.055, 3.831, 6.031], [4.848, 3.483, 11.775], [8.808, 0.773, 9.969], [8.08, 2.36, 7.737], [4.507, 6.675, 10.602], [0.559, 4.752, 10.281], [2.981, 5.295, 12.66], [10.437, 7.407, 7.495], [6.541, 6.024, 15.916], [5.292, 5.45, 5.963], [2.692, 6.386, 6.314], [2.59, 0.858, 9.463], [8.342, 5.941, 8.923], [8.304, 6.546, 12.146], [9.671, 5.207, 9.597], [0.071, 2.704, 6.656], [8.96, 0.892, 5.679], [1.704, 4.118, 9.352], [1.291, 10.264, 11.821], [0.585, 3.63, 11.471], [2.12, 6.516, 12.066], [9.948, 10.167, 6.147], [8.339, 5.241, 7.482], [8.464, 3.611, 5.464], [7.599, 1.483, 9.065], [7.734, 9.619, 11.676], [9.905, 8.839, 9.988], [5.619, 9.326, 13.373], [4.161, 2.634, 6.649], [5.199, 0.071, 7.797], [8.218, 5.172, 5.863], [0.951, 0.298, 6.144], [2.693, 2.35, 5.977], [10.4, 7.28, 5.864], [2.547, 5.174, 7.407], [3.906, 0.121, 8.776], [1.076, 6.144, 10.907], [8.208, 7.57, 8.764], [5.4, 6.366, 7.33], [3.919, 6.022, 5.28], [6.625, 0.3, 8.505], [1.715, 1.569, 8.306], [2.721, 1.992, 10.645], [4.995, 1.237, 6.671], [9.597, 8.398, 8.495], [3.162, 4.442, 8.735], [3.12, 7.67, 7.208], [1.366, 6.71, 5.463], [7.152, 5.629, 11.509], [0.019, 6.004, 19.647], [1.587, 9.71, 23.351], [1.588, 6.212, 23.355], [4.951, 1.138, 17.646], [4.464, 4.481, 19.109], [1.585, 2.71, 23.351], [8.419, 9.455, 16.309], [7.973, 6.332, 19.364], [3.731, 1.172, 19.279], [5.145, 6.351, 19.708], [6.384, 9.243, 16.026], [4.339, 4.868, 17.031], [2.794, 5.68, 18.959], [3.992, 4.463, 21.342], [0.036, 2.862, 14.44], [9.242, 4.468, 21.34], [2.738, 7.961, 22.927], [8.126, 0.736, 17.492], [10.155, 9.694, 19.717], [9.245, 7.96, 21.342], [4.517, 7.79, 17.611], [2.734, 0.961, 22.924], [6.513, 0.963, 21.538], [9.591, 7.211, 13.535], [0.152, 9.71, 21.822], [5.403, 6.212, 21.826], [3.603, 8.227, 19.338], [6.668, 2.217, 17.899], [9.238, 0.967, 21.339], [1.267, 4.463, 21.537], [9.278, 9.714, 23.29], [9.276, 2.715, 23.291], [6.524, 3.073, 16.099], [9.28, 6.212, 23.297], [8.049, 0.296, 14.363], [9.973, 8.432, 17.319], [1.219, 9.519, 17.057], [8.552, 4.432, 19.346], [6.517, 4.464, 21.536], [1.543, 7.674, 15.773], [0.093, 2.84, 19.723], [4.918, 9.749, 19.747], [3.988, 0.962, 21.341], [6.839, 6.212, 23.354], [4.029, 9.713, 23.299], [2.726, 10.1, 18.593], [2.787, 6.551, 16.804], [7.984, 0.963, 22.923], [6.581, 4.361, 18.415], [4.029, 6.21, 23.295], [7.988, 7.961, 22.926], [1.272, 7.962, 21.535], [2.734, 4.46, 22.925], [6.836, 2.714, 23.352], [6.519, 7.961, 21.537], [5.399, 2.713, 21.825], [6.838, 9.711, 23.352], [9.614, 1.076, 19.022], [5.289, 2.592, 19.679], [5.4, 9.711, 21.826], [8.041, 2.459, 19.362], [9.716, 5.691, 14.531], [0.149, 2.713, 21.822], [9.702, 4.253, 17.747], [7.986, 4.463, 22.925], [1.263, 0.962, 21.535], [1.204, 4.416, 18.788], [0.151, 6.213, 21.826], [1.946, 7.862, 18.206], [9.371, 7.829, 19.13], [3.994, 7.968, 21.344], [4.026, 2.712, 23.294], [3.297, 7.407, 11.399], [10.032, 1.017, 14.244], [5.608, 4.518, 15.831], [0.438, 0.826, 17.643], [0.876, 1.282, 12.325], [6.442, 6.803, 18.001], [-0.138, 9.878, 15.37], [4.624, 9.83, 16.713], [6.915, 10.421, 13.066], [6.076, 7.7, 14.614], [4.778, 4.28, 14.303], [2.68, 8.571, 14.267], [-0.175, 4.267, 15.784], [2.816, 3.023, 19.003], [8.248, 8.071, 14.69], [1.686, 10.233, 10.238], [4.059, 7.218, 15.016], [1.539, 4.912, 16.832], [2.83, 10.029, 15.817], [6.456, 1.526, 12.505], [7.712, 8.467, 18.098]]}, "run_times": ["melt and quench of 2 cells with the learned potential PET-MAD, 64 runs (165 atoms): 2,403 to 6,592 s each on 4 vCPUs (AMD EPYC, Intel Xeon).", "r²SCAN relaxation, 128 runs (165 atoms): 144 to 1,420 s each on 16 vCPUs (AMD EPYC, Intel Xeon).", "HSE06 single point, 4 runs (165 atoms): 436 to 690 s each on 16 vCPUs (AMD EPYC, Intel Xeon)."]}